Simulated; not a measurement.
{"property": "core-level binding energies and their shifts (XPS)", "surface": "α-cristobalite SiO₂(101) with 4.9 single silanols per nm²", "species": "What this step leaves on the surface.", "step": "Next cycle's ligand exchange, on α-cristobalite SiO₂(101) with 4.9 single silanols per nm²: first HfCl₄ binds at O–H and loses Cl as HCl; then H₂O replaces the grafted group's Cl with OH, releasing HCl (three times); and in this step GaMe₃ binds at the grafted group's O–H and loses Me as CH₄", "equation": "Hf–O–H* + GaMe₃ → Hf–O–GaMe₂* + CH₄", "notation": "A star marks what is bound to the surface. The atoms before a grafted atom count the surface's hydrogens that its ligands have taken, and it may be bonded to more. Me is methyl.", "molecules": ["HfCl₄, hafnium tetrachloride", "H₂O, water", "GaMe₃, trimethylgallium (TMGa)", "CH₄, methane"], "series": ["Core levels after a step on α-cristobalite SiO₂(101) with 4.9 single silanols per nm²: first HfCl₄ binds at O–H and loses Cl as HCl; then H₂O replaces the grafted group's Cl with OH, releasing HCl (three times); and in this step MMe₃ binds at the grafted group's O–H and loses Me as CH₄, changing the central atom M", "Core levels after a step on α-cristobalite SiO₂(101) with 4.9 single silanols per nm², at a grafted M–OH: GaMe₃ binds at O–H and loses Me as CH₄, changing the hydroxide or amide that is grafted beneath"], "slab": "The slab was cut from the bulk crystal, with two sheets of tetrahedra. Its lowest layers are held at the bulk's places, and their cut bonds are capped with H. Its top was annealed with the learned potential PET-MAD-S 1.6, and r²SCAN+rVV10 then chose among several forms. Here its cell has 67 O, 32 Si, 23 H, Hf, Ga and 2 C in all, on 1.63 nm², which makes 0.61 of the added species per nm².", "definition": "A binding energy is the energy that takes one electron out of that atom's core shell, with the other electrons relaxed and the nuclei held, as in the main line of an X-ray photoelectron spectrum (XPS). It counts from the clean face's vacuum level, with the substrate's own lines held where they are on the clean face, as spectra are aligned in practice. A measured spectrum counts from the sample's Fermi level, and so lies several eV lower, so it's the distances between the lines here, the substrate's included, that compare with one. A shift is this line less the other, so that a positive one is a higher binding energy. Its initial-state part is the change in the depth of the shell's Kohn–Sham level without a hole, and its final-state part is the rest, which is negative where the hole is better screened. Satellites, multiplets and vibrations are left out.", "method": "Plane-wave PAW DFT in VASP 6.6.1, in r²SCAN, HSE06 and PBEsol, all on that one structure, with a cutoff of 450 eV, real-space projectors, Gaussian smearing of 0.05 eV, the Γ point, and the Coulomb kernel cut off across the vacuum. The PAW files are O, Si_GW, H, Hf_sv_GW, Ga_d and C. Each energy is the difference of two self-consistent total energies, with and without the hole (ΔSCF). The hole is spherical and has no spin, and the rest of the core is frozen. The runs have no spin. The electron leaves the slab. Our own classical correction turns the thin slab, with a hole in every cell, into a thick solid with one hole. It treats the hole as a charge in a layered dielectric (after Komsa and Pasquarello, Phys. Rev. Lett. 110, 095505, 2013), whose permittivity is the slab's own answer to a field in r²SCAN. With a hole the bands' fillings are held, with few or no empty bands, so VASP's warnings of too few bands and of their order are expected. The energy is minimised until a step gains under 3 meV, or for at most 16 steps (twice, if those still gain over 30), in PBEsol from the ground state's orbitals, and then in each other functional from the last one's. That aims at the state which grows out of the ground state, though where the hole pulls an empty level down, electrons can drift into it. Charges are Bader's, from critic2, and count the hole's own. They're only a rough guide to a shift, since a hole makes its atom's basin swell, and the border between two atoms of one element moves easily. So a species' gain of Bader electrons overstates what the hole draws from the slab, most of all where its atom is bonded to the surface. A bond here is a distance within about 0.4 Å of the sum of two covalent radii.", "scale": "The calculation gives only differences, so each functional is made to match one measured line of each element, which no shift depends on: Hf 4f7/2 at 14.2 eV from the Fermi level in hafnium (as given by the X-Ray Data Booklet), with HSE06 made to match r²SCAN on HfCl4 gas instead; Ga 2p3/2 at 1116.4 eV from the Fermi level in gallium (as given by the X-Ray Data Booklet), with HSE06 made to match r²SCAN on GaMe3 gas instead; O 1s at 539.9 eV in H2O gas (as given by Ozaki et al., 2016); C 1s at 290.84 eV in CH4 gas (as given by Wang and Chong, 2025); Si 2p3/2 at 107.1 eV in SiH4 gas (our estimate from the 107.3 eV that Ozaki et al., 2016 give for Si 2p, which we take for the doublet's centre). ", "known_errors": "Our lab check was on OH, water and small molecules on oxides, half of them on TiO₂. r²SCAN missed 14 measured shifts between two lines of one element in one sample by 0.30 eV on average, or 11% of their mean size (HSE06 by 0.31 eV and PBEsol by 0.29 eV), and by 1.1 at most, and had the right sign in 14 of the 14 of 0.2 eV or more. It missed 4 distances between lines of unlike elements by 0.34 eV on average, or 0.16% (HSE06 by 0.26 eV and PBEsol by 0.53 eV), and by 0.5 at most. That met our own marks. It had no case like this one, with such a species on this sort of substrate, so these values' errors may be larger. A transition metal's own line in a compound is less sure: r²SCAN missed 6 measured shifts of Ti, Cr, Fe and Co between gases by 0.45 eV on average, or 18% (HSE06 by 0.30 eV). The scale of Hf and Ga is set in a metallic crystal, and carries over to other materials less well. On such scales r²SCAN's binding energies of gases were off from measurements by -0.1 to +0.1 eV for Sn, -1.2 to -0.3 eV for Ti, -1.1 to -0.3 eV for Cr, +0.3 to +0.4 eV for Fe and +0.2 to +0.9 eV for Co (at most 0.3%), and no other element was tested. A distance between such a line and another element's has that error too, and shifts between like compounds should be surer. On the molecules by which we chose the PAW files, r²SCAN's shifts differed on average from those of all-electron PySCF, whose whole core relaxes, by 0.04 eV for Hf (2%; 3 molecules; 0.25 eV in the final-state part alone), 0.04 eV for Ga (2%; 4 molecules; 0.29 eV in the final-state part alone), 0.03 eV for O (2%; 8 molecules; 0.05 eV in the final-state part alone), 0.05 eV for C (1%; 10 molecules; 0.03 eV in the final-state part alone) and 0.18 eV for Si (7%; 6 molecules; 0.11 eV in the final-state part alone). In tests on a few insulators and semiconductors, a line moved by 0.03 eV on average and 0.16 at most with the holes twice as far apart, at the same coverage (21 holes, in PBEsol); by 0.03 eV on average and 0.10 at most with a thicker slab (9 holes, in PBEsol); by 0.01 eV on average and 0.08 at most with a finer k-mesh (15 holes, in PBEsol); by 0.03 eV on average and 0.13 at most with a cutoff of 600 eV and exact projectors (9 holes, in r²SCAN). Between our thin slabs of one compound, the distance of the substrate's own lines from each other varies by up to about 0.4 eV (0.7 in SrTiO₃). No shift of a surface species from a free molecule was checked against measurements, and such a one also has the error of the face's vacuum level. The lines are for this coverage, and include the field of the species in the other cells. In three PBEsol tests outside metals, a quarter of the coverage moved a line by 0.14 to 0.37 eV, or 14 to 27% of the species' change to the vacuum level. A line also depends on its structure: bonds 0.02 Å shorter moved one molecule's Hf 4f by 0.22 eV.", "substrate": {"about": "Its own lines are of a hole on one atom near the clean slab's middle, which is only 4 Å under its outermost atoms, moved by their initial-state shifts to the mean of that element's atoms there.", "binding_energy_eV": {"Si 2p3/2": {"r²SCAN": 108.64, "HSE06": 108.69, "PBEsol": 108.4}, "O 1s": {"r²SCAN": 537.97, "HSE06": 537.95, "PBEsol": 537.94}}, "electronic_permittivity_in_the_slab's_middle_in_r²SCAN": 2.2, "change_of_the_vacuum_level_from_the_clean_face's_in_r²SCAN_eV": -0.62}, "lines": [{"line": "Hf 4f7/2", "atom": "Hf1", "which_is": "Hf in C2H9GaHfO3, bonded to 3 O, and to 2 O of the surface", "atoms_like_it_with_itself": 1, "bond_lengths_ang": {"O": [2.0, 2.08, 2.1], "surface O": [1.94, 1.98]}, "height_over_the_clean_face's_outermost_heavy_atom_ang": 1.0, "binding_energy_eV": {"r²SCAN": 22.69, "HSE06": 22.71, "PBEsol": 22.3}, "shifts": [{"from": "free HfCl4's Hf bonded to 4 Cl", "eV": {"r²SCAN": -1.58, "HSE06": -1.56, "PBEsol": -1.59}, "initial-state_part_in_r²SCAN_eV": -1.29, "final-state_part_in_r²SCAN_eV": -0.29}], "in_r²SCAN": {"bader_charge_without_and_with_the_hole_e": [2.65, 2.83], "species'_gain_of_bader_electrons_with_the_hole": 0.41, "correction_for_the_hole's_images_already_included_eV": 2.17}}, {"line": "Ga 2p3/2", "atom": "Ga2", "which_is": "Ga in C2H9GaHfO3, bonded to 2 O and 2 C", "atoms_like_it_with_itself": 1, "bond_lengths_ang": {"O": [1.95, 2.01], "C": [1.95, 1.95]}, "height_over_the_clean_face's_outermost_heavy_atom_ang": 2.8, "binding_energy_eV": {"r²SCAN": 1123.08, "HSE06": 1123.15, "PBEsol": 1122.92}, "shifts": [{"from": "free GaMe3's Ga bonded to 3 C", "eV": {"r²SCAN": -0.07, "HSE06": -0.01, "PBEsol": -0.15}, "initial-state_part_in_r²SCAN_eV": 0.35, "final-state_part_in_r²SCAN_eV": -0.42}], "in_r²SCAN": {"bader_charge_without_and_with_the_hole_e": [1.48, 1.8], "species'_gain_of_bader_electrons_with_the_hole": 0.11, "correction_for_the_hole's_images_already_included_eV": 2.35}}, {"line": "O 1s", "atom": "O3", "which_is": "O in C2H9GaHfO3, bonded to H, Ga and Hf", "atoms_like_it_with_itself": 1, "bond_lengths_ang": {"H": [0.98], "Ga": [1.95], "Hf": [2.08]}, "hydrogen_bonds": ["donated to O, 1.74 Å from the H"], "height_over_the_clean_face's_outermost_heavy_atom_ang": 1.2, "binding_energy_eV": {"r²SCAN": 537.39, "HSE06": 537.4, "PBEsol": 537.38}, "shifts": [{"from": "the substrate's own line", "eV": {"r²SCAN": -0.58, "HSE06": -0.55, "PBEsol": -0.56}, "initial-state_part_in_r²SCAN_eV": -0.3, "final-state_part_in_r²SCAN_eV": -0.28}, {"from": "free H2O's O bonded to 2 H", "eV": {"r²SCAN": -2.51, "HSE06": -2.5, "PBEsol": -2.52}, "initial-state_part_in_r²SCAN_eV": 0.28, "final-state_part_in_r²SCAN_eV": -2.79}], "in_r²SCAN": {"bader_charge_without_and_with_the_hole_e": [-1.33, -0.79], "species'_gain_of_bader_electrons_with_the_hole": 0.16, "correction_for_the_hole's_images_already_included_eV": 2.22}}, {"line": "O 1s", "atom": "O4", "which_is": "O in C2H9GaHfO3, bonded to H, Ga and Hf", "atoms_like_it_with_itself": 1, "bond_lengths_ang": {"H": [0.96], "Ga": [2.01], "Hf": [2.1]}, "height_over_the_clean_face's_outermost_heavy_atom_ang": 2.9, "binding_energy_eV": {"r²SCAN": 538.22, "HSE06": 538.23, "PBEsol": 538.19}, "shifts": [{"from": "the substrate's own line", "eV": {"r²SCAN": 0.25, "HSE06": 0.28, "PBEsol": 0.25}, "initial-state_part_in_r²SCAN_eV": 0.23, "final-state_part_in_r²SCAN_eV": 0.02}, {"from": "free H2O's O bonded to 2 H", "eV": {"r²SCAN": -1.68, "HSE06": -1.67, "PBEsol": -1.71}, "initial-state_part_in_r²SCAN_eV": 0.81, "final-state_part_in_r²SCAN_eV": -2.49}], "in_r²SCAN": {"bader_charge_without_and_with_the_hole_e": [-1.29, -0.76], "species'_gain_of_bader_electrons_with_the_hole": 0.17, "correction_for_the_hole's_images_already_included_eV": 2.32}}, {"line": "C 1s", "atom": "C5", "which_is": "C in C2H9GaHfO3, bonded to 3 H and Ga", "atoms_like_it_with_itself": 2, "bond_lengths_ang": {"H": [1.09, 1.09, 1.09], "Ga": [1.95]}, "height_over_the_clean_face's_outermost_heavy_atom_ang": 2.2, "binding_energy_eV": {"r²SCAN": 289.4, "HSE06": 289.44, "PBEsol": 289.44}, "shifts": [{"from": "free GaMe3's C bonded to 3 H and Ga", "eV": {"r²SCAN": -0.18, "HSE06": -0.16, "PBEsol": -0.24}, "initial-state_part_in_r²SCAN_eV": 0.46, "final-state_part_in_r²SCAN_eV": -0.64}], "in_r²SCAN": {"bader_charge_without_and_with_the_hole_e": [-0.38, -1.21], "species'_gain_of_bader_electrons_with_the_hole": 0.07, "range_of_the_like_atoms'_initial-state_shifts_from_this_one_eV": [0.0, 0.14], "correction_for_the_hole's_images_already_included_eV": 2.31}}, {"line": "O 1s", "atom": "O6", "which_is": "O in C2H9GaHfO3, bonded to H and Hf", "atoms_like_it_with_itself": 1, "bond_lengths_ang": {"H": [0.96], "Hf": [2.0]}, "hydrogen_bonds": ["accepted from O, 1.72 Å from the H"], "height_over_the_clean_face's_outermost_heavy_atom_ang": 1.5, "binding_energy_eV": {"r²SCAN": 537.68, "HSE06": 537.66, "PBEsol": 537.7}, "shifts": [{"from": "the substrate's own line", "eV": {"r²SCAN": -0.29, "HSE06": -0.29, "PBEsol": -0.25}, "initial-state_part_in_r²SCAN_eV": -0.29, "final-state_part_in_r²SCAN_eV": 0.0}, {"from": "free H2O's O bonded to 2 H", "eV": {"r²SCAN": -2.22, "HSE06": -2.24, "PBEsol": -2.2}, "initial-state_part_in_r²SCAN_eV": 0.29, "final-state_part_in_r²SCAN_eV": -2.51}], "in_r²SCAN": {"bader_charge_without_and_with_the_hole_e": [-1.29, -0.82], "species'_gain_of_bader_electrons_with_the_hole": 0.18, "correction_for_the_hole's_images_already_included_eV": 2.21}}, {"line": "O 1s", "atom": "O7", "which_is": "surface O bonded to Si, and to Hf of the species", "atoms_like_it_with_itself": 1, "bond_lengths_ang": {"Si": [1.61], "species Hf": [1.98]}, "height_over_the_clean_face's_outermost_heavy_atom_ang": 0.1, "binding_energy_eV": {"r²SCAN": 536.84, "HSE06": 536.84, "PBEsol": 536.88}, "shifts": [{"from": "the substrate's own line", "eV": {"r²SCAN": -1.13, "HSE06": -1.11, "PBEsol": -1.06}, "initial-state_part_in_r²SCAN_eV": -0.65, "final-state_part_in_r²SCAN_eV": -0.48}], "in_r²SCAN": {"bader_charge_without_and_with_the_hole_e": [-1.46, -0.82], "correction_for_the_hole's_images_already_included_eV": 2.1}}, {"line": "O 1s", "atom": "O8", "which_is": "surface O bonded to Si, and to Hf of the species", "atoms_like_it_with_itself": 1, "bond_lengths_ang": {"Si": [1.61], "species Hf": [1.94]}, "height_over_the_clean_face's_outermost_heavy_atom_ang": -0.3, "binding_energy_eV": {"r²SCAN": 537.15, "HSE06": 537.14, "PBEsol": 537.16}, "shifts": [{"from": "the substrate's own line", "eV": {"r²SCAN": -0.83, "HSE06": -0.81, "PBEsol": -0.78}, "initial-state_part_in_r²SCAN_eV": -0.28, "final-state_part_in_r²SCAN_eV": -0.55}], "in_r²SCAN": {"bader_charge_without_and_with_the_hole_e": [-1.45, -0.82], "correction_for_the_hole's_images_already_included_eV": 2.08}}], "agreement_of_the_functionals": {"shifts_whose_sign_they_agree_on": 10, "shifts_whose_sign_they_disagree_on": 0, "other_shifts_within_0.1_eV_of_zero_in_one_or_more": 1, "their_mean_span": "0.05 eV, or 5% of the shifts' mean size"}, "clean_face's_top_atoms'_binding_energies_in_r²SCAN_eV": ["O bonded to H and Si, 0.3 Å deep: 538.52", "O bonded to 2 Si, 1.3 Å deep: 538.13", "O bonded to 2 Si, 1.9 Å deep: 538.04", "O bonded to 2 Si, 2.9 Å deep: 537.98"], "structure": {"about": "In Å, with z along the outward normal. The atoms with lines are numbered, and the rest of the species and the slab's nearest atoms follow.", "cell_ang": [[12.857, 0.0, 0.0], [-2.052, 12.692, 0.0], [0.0, 0.0, 24.0]], "atoms": ["Hf1 0.00 0.00 0.00", "Ga2 -0.54 -2.62 1.81", "O3 0.46 -2.02 0.26", "O4 -0.65 -0.62 1.90", "C5 -2.29 -3.24 1.21", "O6 -0.31 1.89 0.55", "O7 1.75 0.23 -0.90", "O8 -1.44 -0.17 -1.29", "H 1.13 -2.54 -0.23", "H 0.12 2.51 1.14", "H -1.27 -0.12 2.44", "H -3.03 -3.18 2.00", "H -2.24 -4.28 0.87", "H -2.63 -2.63 0.37", "C 0.69 -3.24 3.19", "H 1.09 -4.22 2.93", "H 1.53 -2.54 3.28", "H 0.20 -3.32 4.16", "Si -1.73 -0.78 -2.75", "Si 2.08 0.91 -2.31", "H -1.38 2.85 -0.40", "O 2.27 -3.42 -1.20", "H 3.19 -3.26 -0.96", "O 0.75 1.75 -2.73", "O -1.23 0.31 -3.85", "O -0.90 -2.16 -2.92", "O 2.32 -0.21 -3.47", "O 3.35 1.91 -2.25", "O -3.27 -1.19 -3.00", "O -2.03 3.40 -0.90", "Si 2.01 -3.97 -2.73", "O -3.67 -6.25 -0.95", "O -2.08 -4.50 -2.27", "O 0.45 -4.34 -2.92", "Si -0.43 1.72 -3.84", "H -3.31 -7.13 -0.83"]}, "run_times": ["the ground state of a slab in VASP, in PBEsol and then r²SCAN and then HSE06, with its answer to a field (126 atoms): 1,457 s on 16 vCPUs (AMD EPYC).", "a core hole of a slab in VASP, in PBEsol and then r²SCAN and then HSE06, 8 runs (126 atoms): 527 to 897 s each on 16 vCPUs (AMD EPYC)."]}